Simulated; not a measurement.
{"formula": "Si3N4", "space_group": "P6_3/m", "property": "a dopant's or impurity's charge states, levels and formation energy", "of": {"defect": "interstitial Pt"}, "series": ["Guests between the atoms in Si3N4 (P6_3/m)", "Pt between the atoms in different crystals"], "results": {"r²SCAN": {"method": {"name": "r²SCAN supercell at one k-point, searched from several starting structures in PBEsol, corrected for its size, and set against HSE06's band edges, with the energies of the states that are stable or nearly so from a larger supercell of 168 atoms", "program": "VASP 6.6.1 for the supercells and the alignment of the band edges, and our DFT code for the host's permittivities, gap in HSE06 and competing phases, with our own scripts for the search, the relaxations and the size correction", "known_error": "As it's run here, against 10 measured levels of interstitials (all in Si or Ge), this method was 0.08 eV off on average, or 7% of the gap (18% at worst), where guessing mid-gap is 27% off. Any that it didn't find in the gap (2) count as at its edge. That passed our mark. As it's run here, against 33 measured levels of 4d and 5d metals on a site (21 in Si or Ge), this method was 0.18 eV off on average, or 14% of the gap (35% at worst), and mostly too high, where guessing mid-gap is 26% off. Any that it didn't find in the gap (5) count as at its edge. That passed our mark. The tests of the method as it's run here weren't blind: the calculation, and our rules for which values count, were refined after results on those cases had been seen, though nothing was fitted to them. Formation energies were checked only for 8 interstitial 3d metals in Si, and were 0.43 eV (16%) from measured ones on average, and mostly too low.", "formation_energies": "They are VASP's, all lowered by 0.03 eV, which is our DFT code's difference from it on single points at a charge of 0, each with its own elements. That is because VASP's PAW files here are lighter."}, "values": {"host_band_gap_in_HSE06_eV": 5.77, "stable_charges": [2, 1, 0, -2], "further_charges_may_be_stable": true, "transition_levels": [{"charges": "+2/+1", "above_valence_band_eV": 1.1, "below_conduction_band_eV": 4.67}, {"charges": "+1/0", "above_valence_band_eV": 1.89, "below_conduction_band_eV": 3.88}, {"charges": "0/-2", "above_valence_band_eV": 4.01, "below_conduction_band_eV": 1.75}], "formation_energy_with_fermi_level_at_valence_band_top_eV": {"+4": 2.82, "+3": 2.06, "+2": 1.87, "+1": 2.97, "0": 4.86, "-1": 8.91, "-2": 12.88}, "formation_energy_with_fermi_level_in_mid_gap_eV": 4.86, "growth_for_these_energies": {"favours_the_defect": "most", "chemical_potentials_from_elements_at_0_K_eV": {"Pt": -0.35}, "in_equilibrium_with": ["N₂ gas at 1000 K and 1 bar", "solid Pt₂Si from the Materials Project"]}, "unpaired_electrons": {"+2": null, "+1": 1, "0": 0, "-2": 0}, "capture_of_a_carrier": {"charge_before": 1, "captures": "electron", "zero_phonon_line_eV": 3.88, "relaxation_energy_eV": 1.4, "mean_phonon_energy_meV": null, "huang_rhys_factor": null, "classical_barrier_to_nonradiative_capture_eV": null, "emission_peak_if_radiative_eV": 2.48, "emission_width_at_300_K_eV": null}}, "bader_charges": {"method": "Bader's partition of r²SCAN's density in our DFT code, on VASP's structures and spins, in units of e. They are usually much smaller than formal charges.", "by_the_cell's_charge": {"+2": {"guest": 0.6, "nearest_neighbours": [{"element": "Si", "count": 6, "mean_charge": 3.21, "in_the_perfect_crystal": 3.22}, {"element": "N", "count": 6, "mean_charge": -2.25, "in_the_perfect_crystal": -2.41}]}, "+1": {"guest": 0.26, "nearest_neighbours": [{"element": "Si", "count": 6, "mean_charge": 3.21, "in_the_perfect_crystal": 3.22}, {"element": "N", "count": 6, "mean_charge": -2.32, "in_the_perfect_crystal": -2.41}]}, "0": {"guest": -0.19, "nearest_neighbours": [{"element": "Si", "count": 3, "mean_charge": 3.18, "in_the_perfect_crystal": 3.22}, {"element": "N", "count": 3, "mean_charge": -2.33, "in_the_perfect_crystal": -2.41}]}, "−2": {"guest": -1.34, "nearest_neighbours": [{"element": "Si", "count": 3, "mean_charge": 3.1, "in_the_perfect_crystal": 3.22}, {"element": "N", "count": 9, "mean_charge": -2.4, "in_the_perfect_crystal": -2.41}]}}}, "second_code": {"method": "Our DFT code repeated the stable states in r²SCAN as single points on VASP's structures and spins, with its own PAW files and its own energies of the elements. It then searched each for a lower electronic state, with the spin free and the atoms held. The structures, the band edges, any change in a larger supercell and any hydrogen-like estimate are taken from the first calculation, so those aren't checked.", "levels_above_valence_band": {"(+2/+1)": {"VASP_eV": 1.1, "dft_eV": 1.1, "difference_as_percent_of_the_gap": 0.1}, "(+1/0)": {"VASP_eV": 1.89, "dft_eV": 1.92, "difference_as_percent_of_the_gap": 0.4}, "(0/−2)": {"VASP_eV": 4.01, "dft_eV": 4.02, "difference_as_percent_of_the_gap": 0.1}}, "formation_energy_from_the_elements_in_mid_gap": {"VASP_eV": 4.53, "dft_eV": 4.5, "difference_as_percent": -0.6}, "search_by_charge": {"+2": "It found no state more than 0.05 eV lower.", "+1": "It found no state more than 0.05 eV lower.", "0": "It found no state more than 0.05 eV lower.", "−2": "It found no state more than 0.05 eV lower."}}, "g0w0": {"method": "Our DFT code ran G₀W₀ from r²SCAN, without spin–orbit coupling, on the host's own cell, with a k-mesh of 5×2×2, and on the defect's closed shells, with the supercell's 84 sites and one k-point. A closed shell's quasiparticle gives the level with the atoms held, and our own code corrects that for the cell's size, taking its charge as a point. VASP's energy of the relaxation that follows is added where an electron leaves, and subtracted where one arrives. A level that takes several electrons at once is the mean of its steps. These levels weren't converged in the cell's size or checked against measurements, and a d or f level can depend strongly on the functional from which G₀W₀ starts.", "host's_gap_eV": 6.64, "levels": {"(+1/0)": {"r²SCAN's_level_as_percent_of_HSE06's_gap": 33, "G₀W₀'s_level_above_its_valence_band_eV": 2.15, "as_percent_of_its_gap": 32, "steps": [{"from_charge": 0, "to_charge": 1, "G₀W₀'s_level_with_the_atoms_held_eV": 1.23, "r²SCAN's_relaxation_energy_eV": 0.95, "change_in_a_larger_supercell_eV": -0.02}]}, "(0/−2)": {"r²SCAN's_level_as_percent_of_HSE06's_gap": 70, "G₀W₀'s_level_above_its_valence_band_eV": 4.37, "as_percent_of_its_gap": 66, "steps": [{"from_charge": 0, "to_charge": -1, "G₀W₀'s_level_with_the_atoms_held_eV": 5.56, "r²SCAN's_relaxation_energy_eV": 1.12, "change_in_a_larger_supercell_eV": 0.01}, {"from_charge": -2, "to_charge": -1, "G₀W₀'s_level_with_the_atoms_held_eV": 3.56, "r²SCAN's_relaxation_energy_eV": 0.69, "change_in_a_larger_supercell_eV": 0.03}]}}}}, "HSE06": {"method": {"name": "HSE06 supercell at one k-point, with the atoms relaxed from where r²SCAN left them after a search in PBEsol, and corrected for its size, with r²SCAN's changes of energy in a larger supercell of 168 atoms", "program": "Our DFT code, after the semilocal runs in VASP 6.6.1, with our own scripts for the search, the relaxations and the size correction", "known_error": "As it's run here, against 9 measured levels of interstitials (all in Si or Ge), this method was 0.13 eV off on average, or 12% of the gap (28% at worst), where guessing mid-gap is 26% off. Any that it didn't find in the gap (2) count as at its edge. That missed our pass mark, since it lacked over a fifth of the levels. It gave no value for 1 more. As it's run here, against 33 measured levels of 4d and 5d metals on a site (21 in Si or Ge), this method was 0.12 eV off on average, or 10% of the gap (32% at worst), and mostly too high, where guessing mid-gap is 26% off. Any that it didn't find in the gap (6) count as at its edge. That passed our mark. The tests of the method as it's run here weren't blind: the calculation, and our rules for which values count, were refined after results on those cases had been seen, though nothing was fitted to them."}, "values": {"host_band_gap_eV": 5.77, "stable_charges": [2, 1, 0, -2], "further_charges_may_be_stable": true, "transition_levels": [{"charges": "+2/+1", "above_valence_band_eV": 0.9, "below_conduction_band_eV": 4.87}, {"charges": "+1/0", "above_valence_band_eV": 1.85, "below_conduction_band_eV": 3.92}, {"charges": "0/-2", "above_valence_band_eV": 4.12, "below_conduction_band_eV": 1.64}], "capture_of_a_carrier": {"charge_before": 1, "captures": "electron", "zero_phonon_line_eV": 3.92, "relaxation_energy_eV": 1.41, "mean_phonon_energy_meV": null, "huang_rhys_factor": null, "classical_barrier_to_nonradiative_capture_eV": null, "emission_peak_if_radiative_eV": 2.51, "emission_width_at_300_K_eV": null}}}, "DD-RSH-CAM": {"method": {"name": "DD-RSH-CAM supercell at one k-point, with the atoms relaxed from where r²SCAN left them after a search in PBEsol, and corrected for its size, with r²SCAN's changes of energy in a larger supercell of 168 atoms", "program": "Our DFT code, after the semilocal runs in VASP 6.6.1, with our own scripts for the search, the relaxations and the size correction", "known_error": "As it's run here, against 9 measured levels of interstitials (all in Si or Ge), this method was 0.23 eV off on average, or 20% of the gap (54% at worst), and mostly too high, where guessing mid-gap is 26% off. Any that it didn't find in the gap (2) count as at its edge. That missed our pass mark, since it lacked over a fifth of the levels. It gave no value for 1 more. As it's run here, against 31 measured levels of 4d and 5d metals on a site (21 in Si or Ge), this method was 0.17 eV off on average, or 13% of the gap (32% at worst), and mostly too high, where guessing mid-gap is 25% off. Any that it didn't find in the gap (6) count as at its edge. That passed our mark. It gave no value for 2 more. The tests of the method as it's run here weren't blind: the calculation, and our rules for which values count, were refined after results on those cases had been seen, though nothing was fitted to them."}, "values": {"host_band_gap_eV": 6.87, "stable_charges": [2, 1, 0, -2], "further_charges_may_be_stable": true, "transition_levels": [{"charges": "+2/+1", "above_valence_band_eV": 1.5, "below_conduction_band_eV": 5.37}, {"charges": "+1/0", "above_valence_band_eV": 2.62, "below_conduction_band_eV": 4.25}, {"charges": "0/-2", "above_valence_band_eV": 5.01, "below_conduction_band_eV": 1.86}], "capture_of_a_carrier": {"charge_before": 1, "captures": "electron", "zero_phonon_line_eV": 4.25, "relaxation_energy_eV": 1.39, "mean_phonon_energy_meV": null, "huang_rhys_factor": null, "classical_barrier_to_nonradiative_capture_eV": null, "emission_peak_if_radiative_eV": 2.87, "emission_width_at_300_K_eV": null}}}}, "agreement": "The functionals r²SCAN, HSE06 and DD-RSH-CAM agree that this defect can turn positive (a donor level) or negative (an acceptor level), and that it is stable at a charge of +2, +1, 0 and −2. A level counts here however deep it is, and needn't dope the crystal. Further charges may be stable in each. Of the levels that can be compared, (+2/+1) differs most: r²SCAN, HSE06 and DD-RSH-CAM put it 19%, 16% and 22% of the way up their gaps, and differ by 6% of the gap. These results aren't independent: the hybrids start from r²SCAN's structures and spins, or from each other's, and try no other charge, and r²SCAN takes HSE06's band edges.", "formation_energy_from_the_elements_in_mid_gap": {"about": "The guest comes from its element at 0 K, and any atom that it replaces returns to its own, so no compound limits their chemical potentials. The Fermi level is in the middle of HSE06's gap, and each method has its own lowest charge there. The elements have r²SCAN's structures and magnetic orders in each method, but for weak moments and moves worth under 0.05 eV, and any change that r²SCAN found in a larger supercell is added in each. Unless it's noted otherwise, the r²SCAN and rev-vdW-DF2 values are VASP's, shifted by our DFT code's difference from it on single points in r²SCAN. The HSE06 value comes from the same code and supercells as its levels, with no dispersion forces. The rev-vdW-DF2 value comes from single points in VASP on r²SCAN's structures and spins, at each charge within 0.5 eV of the lowest in r²SCAN. HSE06's and rev-vdW-DF2's formation energies haven't been checked against measurements. HSE06's value rests on elemental Pt, and a hybrid is poorly suited to a metal with partly filled d bands.", "r²SCAN": {"program": "VASP, shifted towards our DFT code", "charge": 0, "energy_eV": 4.5}, "HSE06": {"program": "our DFT code", "charge": 0, "energy_eV": 4.18, "by_charge_with_fermi_level_at_valence_band_top_eV": {"+2": 1.43, "+1": 2.33, "0": 4.18, "−2": 12.42}}, "rev-vdW-DF2": {"program": "VASP, shifted towards our DFT code", "charge": 0, "energy_eV": 4.12}, "agreement": {"on_the_sign": "they agree", "spread_eV": 0.38, "spread_as_percent_of_the_mean_size": 9}}, "explaining_quantities": {"about": "These are for the first supercell, and the charges that came out stable, except those whose energy is only an estimate. Each functional relaxes from the last one's structure, and stops once it's predicted to gain under 8 meV more (16 in r²SCAN, after its first step), so distances may be a few hundredths of an Å off its own minimum, or still the last one's. One k-point can split bonds that should be equal, by as much as 6% for a soft centre in a narrow gap, and so a splitting of that size doesn't show a real distortion. A guest's move off its site may be false too. Orbitals are Kohn–Sham ones at the supercell's one k-point, which misses the band edges, and count from that functional's own valence-band top with no correction for the cell's charge, so they aren't transition levels. The nearest atoms needn't all be bonded.", "host_band_edges_on_r²SCAN's_structure_with_the_mean_potentials_aligned": {"r²SCAN": {"valence_band_top_eV": 0.0, "conduction_band_bottom_eV": 4.98}, "HSE06": {"valence_band_top_eV": -0.69, "conduction_band_bottom_eV": 5.08}}, "host_static_permittivity_in_r²SCAN_principal_values": [7.8, 7.8, 7.8], "r²SCAN": {"moments_and_shares": "within VASP's atomic spheres", "by_charge": {"+2": {"is_settled": false, "nearest_atoms_Å": {"N": [2.42, 2.42, 2.43, 2.42, 2.43, 2.43], "Si": [2.84, 2.84, 2.84, 2.84, 2.84, 2.84]}, "largest_move_of_a_host_atom_Å": 0.09, "the_cell's_moment_μB": 2, "moment_on_the_guest_μB": 1.16, "highest_filled_orbital": {"eV": -0.03, "percent_on_the_guest": 44}, "lowest_empty_orbital": {"eV": 1.26, "percent_on_the_guest": 69}}, "+1": {"nearest_atoms_Å": {"N": [2.37, 2.37, 2.44, 2.44, 2.68, 2.68], "Si": [2.8, 2.81, 2.81, 2.82, 2.85, 2.85]}, "largest_move_of_a_host_atom_Å": 0.17, "the_cell's_moment_μB": 1, "moment_on_the_guest_μB": 0.68, "highest_filled_orbital": {"eV": 0.91, "percent_on_the_guest": 73}, "lowest_empty_orbital": {"eV": 2.12, "percent_on_the_guest": 76}}, "0": {"nearest_atoms_Å": {"N": [2.36, 2.37, 2.38, 2.91, 2.91, 2.91, 2.92, 2.92, 2.93], "Si": [2.67, 2.68, 2.68]}, "largest_move_of_a_host_atom_Å": 0.12, "the_cell's_moment_μB": 0, "highest_filled_orbital": {"eV": 1.07, "percent_on_the_guest": 73}, "lowest_empty_orbital": {"eV": 3.88, "percent_on_the_guest": 54}}, "-2": {"nearest_atoms_Å": {"Si": [2.47, 2.49, 2.51], "N": [2.64, 2.66, 2.67, 2.96, 2.96, 2.96, 2.97, 2.97, 2.97]}, "largest_move_of_a_host_atom_Å": 0.27, "the_cell's_moment_μB": 0, "highest_filled_orbital": {"eV": 2.34, "percent_on_the_guest": 51}, "lowest_empty_orbital": {"eV": 5.28, "percent_on_the_guest": 13}}}}, "HSE06": {"moments_and_shares": "Hirshfeld's and Voronoi's, in our DFT code", "by_charge": {"+2": {"nearest_atoms_Å": {"N": [2.4, 2.4, 2.4, 2.4, 2.4, 2.4], "Si": [2.84, 2.84, 2.84, 2.84, 2.84, 2.84]}, "largest_move_of_a_host_atom_Å": 0.11, "the_cell's_moment_μB": 2, "moment_on_the_guest_μB": 1.18, "highest_filled_orbital": {"eV": -0.03, "percent_on_the_guest": 29}, "lowest_empty_orbital": {"eV": 2.42, "percent_on_the_guest": 57}}, "+1": {"nearest_atoms_Å": {"N": [2.37, 2.37, 2.42, 2.43, 2.67, 2.67], "Si": [2.8, 2.8, 2.81, 2.81, 2.84, 2.84]}, "largest_move_of_a_host_atom_Å": 0.16, "the_cell's_moment_μB": 1, "moment_on_the_guest_μB": 0.69, "highest_filled_orbital": {"eV": 0.81, "percent_on_the_guest": 56}, "lowest_empty_orbital": {"eV": 3.39, "percent_on_the_guest": 64}}, "0": {"nearest_atoms_Å": {"N": [2.36, 2.37, 2.37, 2.91, 2.91, 2.91, 2.92, 2.92, 2.92], "Si": [2.67, 2.67, 2.68]}, "largest_move_of_a_host_atom_Å": 0.11, "the_cell's_moment_μB": 0, "highest_filled_orbital": {"eV": 1.07, "percent_on_the_guest": 57}, "lowest_empty_orbital": {"eV": 4.97, "percent_on_the_guest": 33}}, "-2": {"nearest_atoms_Å": {"Si": [2.47, 2.48, 2.49], "N": [2.64, 2.65, 2.67, 2.96, 2.96, 2.96, 2.97, 2.97, 2.97]}, "largest_move_of_a_host_atom_Å": 0.27, "the_cell's_moment_μB": 0, "highest_filled_orbital": {"eV": 2.68, "percent_on_the_guest": 36}, "lowest_empty_orbital": {"eV": 6.05, "percent_on_the_guest": 6}}}}, "DD-RSH-CAM": {"moments_and_shares": "Hirshfeld's and Voronoi's, in our DFT code", "by_charge": {"+2": {"nearest_atoms_Å": {"N": [2.4, 2.4, 2.4, 2.4, 2.4, 2.4], "Si": [2.84, 2.84, 2.84, 2.84, 2.84, 2.84]}, "largest_move_of_a_host_atom_Å": 0.12, "the_cell's_moment_μB": 2, "moment_on_the_guest_μB": 1.25, "highest_filled_orbital": {"eV": -0.22, "percent_on_the_guest": 18}, "lowest_empty_orbital": {"eV": 3.79, "percent_on_the_guest": 59}}, "+1": {"nearest_atoms_Å": {"N": [2.37, 2.37, 2.42, 2.43, 2.65, 2.65], "Si": [2.8, 2.8, 2.81, 2.82, 2.84, 2.85]}, "largest_move_of_a_host_atom_Å": 0.14, "the_cell's_moment_μB": 1, "moment_on_the_guest_μB": 0.72, "highest_filled_orbital": {"eV": 0.73, "percent_on_the_guest": 52}, "lowest_empty_orbital": {"eV": 4.91, "percent_on_the_guest": 65}}, "0": {"nearest_atoms_Å": {"N": [2.37, 2.37, 2.38, 2.9, 2.9, 2.9, 2.91, 2.91, 2.91], "Si": [2.67, 2.68, 2.69]}, "largest_move_of_a_host_atom_Å": 0.1, "the_cell's_moment_μB": 0, "highest_filled_orbital": {"eV": 1.11, "percent_on_the_guest": 57}, "lowest_empty_orbital": {"eV": 6.23, "percent_on_the_guest": 32}}, "-2": {"nearest_atoms_Å": {"Si": [2.47, 2.48, 2.49], "N": [2.63, 2.65, 2.67, 2.95, 2.96, 2.96, 2.96, 2.97, 2.97]}, "largest_move_of_a_host_atom_Å": 0.26, "the_cell's_moment_μB": 0, "highest_filled_orbital": {"eV": 3.1, "percent_on_the_guest": 37}, "lowest_empty_orbital": {"eV": 7.16, "percent_on_the_guest": 6}}}}}, "structure": {"host": {"relaxed_in": "r²SCAN", "relaxed_by": "our DFT code", "cell": {"a": 7.606, "c": 2.906}, "sites": [["Si", "6h", 0.1754, 0.406, 0.25], ["N", "2c", "1/3", "2/3", 0.25], ["N", "6h", 0.3303, 0.2991, 0.25]], "starting_structure": "a measured one from the Crystallography Open Database"}, "defect_in_r²SCAN": {"supercell_vectors_Å": [[3.803, -6.587, 5.812], [-7.606, 0.0, 5.812], [-3.803, -6.587, -5.812]], "the_16_nearest_atoms_from_the_guest_by_charge_Å": {"+2, not settled": [["N", -0.98, 2.1, -0.72], ["N", 0.98, -2.1, 0.72], ["N", -2.31, 0.2, 0.72], ["N", 2.31, -0.2, -0.72], ["N", 1.33, 1.9, 0.72], ["N", -1.33, -1.9, -0.72], ["Si", -0.23, 2.73, 0.76], ["Si", 2.48, -1.16, 0.76], ["Si", 0.23, -2.73, -0.76], ["Si", 2.25, 1.57, -0.76], ["Si", -2.48, 1.16, -0.76], ["Si", -2.25, -1.57, 0.76], ["N", -1.02, 2.2, 2.19], ["N", 1.39, 1.99, -2.19], ["N", 1.02, -2.2, -2.2], ["N", 2.41, -0.21, 2.2]], "+1": [["N", 2.25, -0.22, 0.71], ["N", -2.26, 0.22, -0.7], ["N", 1.31, 1.93, -0.71], ["N", -1.31, -1.93, 0.72], ["N", 1.1, -2.33, -0.75], ["N", -1.1, 2.33, 0.75], ["Si", 2.2, 1.56, 0.75], ["Si", -2.21, -1.56, -0.75], ["Si", 2.42, -1.2, -0.76], ["Si", -2.43, 1.2, 0.77], ["Si", -0.26, 2.74, -0.72], ["Si", 0.26, -2.75, 0.73], ["N", 2.4, -0.22, -2.19], ["N", -2.4, 0.22, 2.19], ["N", -1.36, -2.0, -2.18], ["N", 1.36, 2.0, 2.19]], "0": [["N", -1.37, -1.93, -0.01], ["N", 2.36, -0.21, -0.01], ["N", -0.99, 2.16, -0.01], ["Si", 0.25, -2.66, -0.01], ["Si", -2.43, 1.13, -0.01], ["Si", 2.19, 1.55, -0.01], ["N", 1.08, -2.26, 1.47], ["N", -2.5, 0.21, 1.47], ["N", 1.43, 2.07, 1.47], ["N", 1.08, -2.26, -1.49], ["N", -2.5, 0.2, -1.49], ["N", 1.43, 2.08, -1.49], ["Si", -2.22, -1.5, 1.47], ["Si", 2.42, -1.17, 1.47], ["Si", -2.22, -1.5, -1.49], ["Si", -0.19, 2.69, 1.46]], "-2": [["Si", 2.24, -1.04, -0.01], ["Si", -0.21, 2.48, -0.01], ["Si", -2.06, -1.43, -0.01], ["N", -2.63, 0.26, -0.01], ["N", 1.09, -2.42, -0.01], ["N", 1.55, 2.17, -0.01], ["N", -1.42, -2.12, -1.51], ["N", -1.13, 2.28, -1.51], ["N", 2.55, -0.16, -1.51], ["N", -1.43, -2.13, 1.49], ["N", -1.14, 2.3, 1.49], ["N", 2.57, -0.17, 1.5], ["Si", 0.2, -2.72, 1.45], ["Si", 2.25, 1.54, 1.45], ["Si", -2.46, 1.18, 1.45], ["Si", 0.21, -2.73, -1.47]]}}}, "notes": {"on all the methods": ["Charges from +4 to −2 were calculated, in a supercell of 84 atoms whose images lie 9.6 Å apart. There, at one mean-value k-point, away from Γ, VASP relaxed 97 defect structures with PBEsol, and then, with r²SCAN, the best at each charge that the defect held. A relaxation stops, often at its first step in the second functional, once it is predicted to gain under 4 meV more in the first or 8 meV in the second (16 after its first step), and that gain is counted. One that runs out of steps may have up to 50 meV left. The size correction (after Kumagai and Oba) uses a static permittivity of 7.7 to 7.8 by axis. Of the structures in PBEsol, 72 began from random places, at charges of +3, +2, +1, 0, −1 and −2, and five of these came to no usable end. Where PBEsol left other forms near the best there, the lowest few were relaxed in r²SCAN too. Last, seven in PBEsol began from the best structure of a nearby charge. That stage found no clearly lower state that is counted.", "Only its likeliest places and some random ones were calculated, so a lower one may have been missed.", "A guest that takes a host atom's site, and leaves that atom between the others, can count as this defect too, but the search often misses such forms. The values aren't compared with those of the two as separate defects, which may cost less.", "Only the nearest neighbours are listed, so longer bonds may be left out.", "Every value leaves out spin–orbit coupling, which in r²SCAN hardly changes the host's gap. It is strong in the 5d shell of Pt, so any level or spin that involves that shell is less sure.", "The host was relaxed with its symmetry kept. On a coarser k-mesh that both codes took, VASP's gap with the supercell's PAW files differs from our DFT code's in HSE06 by −0.003 eV (−0.1%), and in DD-RSH-CAM by +0.005 eV (+0.1%).", "DD-RSH-CAM's share of exact exchange comes from the electronic permittivity in r²SCAN, and wasn't made self-consistent. Fitted to the screening in the random-phase approximation on r²SCAN's bands, its inverse range is 1.46 Å⁻¹.", "The search can still miss a lower structure. In 91 settled defects of a random sample, twelve further random starting structures at each charge that they held lowered the least energy at some Fermi level by over 0.1 eV in 11, in r²SCAN's first supercell. The median of those falls was 0.4 eV (17% of the gap), and the largest 1.9 eV. Counting unstable charges too, 27 of 424 states fell by over 0.1 eV. This record's values include no such further random structures.", "To scale any error here, 0.1 eV is 1.7% of this crystal's gap in HSE06. The tests and other runs of ours that the methods' notes cite mostly used earlier builds of the programs."], "on r²SCAN": ["Aligned by the mean electrostatic potential, HSE06's valence-band top lies 0.69 eV below r²SCAN's, and its conduction-band bottom 0.10 eV above r²SCAN's, whose gap is 4.98 eV with the supercell's settings. Unless it is said below, a deep level stays put while those edges move, so its depth changes by that edge's shift.", "With r²SCAN, VASP also relaxed the states that are stable or nearly so in a larger supercell, of 168 atoms whose images lie 13.2 Å apart, and corrected them likewise. That changed their energies by +0.18 eV at +3, +0.06 eV at +2, +0.04 eV at +1, +0.02 eV at 0, +0.03 eV at −1 and +0.07 eV at −2. The results include those changes, while the structures and the relaxation that follows a capture are the first cell's. Any other charge takes the change of the nearest one that was repeated. Counting from the valence-band top, the first cell alone gave (+2/+1) at 1.12 eV; (+1/0) at 1.91 eV; (0/−2) at 3.99 eV.", "The level (0/−2) takes more than one electron at once, but there the charge −1 lies 0.04 eV higher, so near that a negative U isn't shown.", "At a charge of +2, with two unpaired electrons and 63% of the atoms' spin on one Pt, it has 6 N at 2.42 Å and 6 Si at 2.84 Å. At a charge of +1, with one unpaired electron and 70% of the atoms' spin on one Pt, it has 6 N at 2.37 to 2.68 Å and 6 Si at 2.80 to 2.85 Å. At a charge of 0, it has 3 N at 2.37 Å and 3 Si at 2.68 Å. At a charge of −2, it has 3 Si at 2.47 to 2.51 Å and 9 N at 2.64 to 2.97 Å.", "From its element at 0 K, whatever else that would form, it costs 0.35 eV less.", "At a charge of +1 the defect can capture an electron from the conduction-band bottom, which frees 3.88 eV. The atoms then move, by 9.8 amu^½ Å in mass-weighted distance, and give 1.40 eV to phonons, so the emission peaks at 2.48 eV. Of that relaxation, 0.23 eV is the correction for the cell's size, mostly for the ions' polarisation beyond it. The motion and its forces are only those within the cell. Any error in HSE06's gap passes into these energies. So this capture's relaxation probably includes a step from one well to another, which one pair of parabolas doesn't describe, and no phonon energy, Huang–Rhys factor, barrier or width is given. This isn't the light of a transition within Pt's own d or f shells, which wasn't calculated. The electron is taken from its band's edge, though by this method it first traps itself in this crystal, by perhaps 0.28 eV, which would lower the zero-phonon line by as much. In our tests of an earlier version of this method in GaN, emission peaks were 0.15 to 0.9 eV too low, or 4 to 26% of its gap.", "Where Pt has a partly filled d or f shell, its levels are less sure, since r²SCAN misplaces such a shell. The spin isn't settled, since in the first supercell, with no unpaired electrons the charge of +2 lies only about 0.11 eV higher than with two.", "N₂ is taken as no richer than at 1000 K and 1 bar, and all else is at 0 K.", "The size correction reaches 4.7 eV in the first supercell, so the energy at a charge of +4 and +3 is less sure. HSE06 often makes so wide a gap too narrow, by a few tenths of an eV or, in the widest, by over 2 eV, so levels may lie further from one edge or both than is given, and one just inside the true gap may be missed. The edges' error also passes into the formation energies of charged states, and of those with a shallow or localised carrier.", "The chemical potentials rest on energies at 0 K in r²SCAN, by our DFT code, of the elements, the host and any competing phases, each relaxed within its symmetry and searched for lower magnetic states in small cells. Those phases were picked from lists of known and predicted crystals by earlier calculations and learned potentials' estimates, so one may have been missed. Unmeasured cells that seem to be only the host with a little of the guest weren't counted."], "on HSE06": ["Our DFT code then relaxed the perfect cell and eight of the defect's structures in HSE06, on the same lattice. The perfect cell's atoms hardly moved. The valence-band top and the gap of 5.77 eV are HSE06's by our DFT code for the crystal's own cell, whose atoms were relaxed likewise, but on a k-mesh and with its symmetry kept. That hardly changed the gap.", "At each structure's end our DFT code searched for a lower electronic state, with the net spin free. The atoms were held in that search, so it can miss a state that is lower only once they have moved. For the states that count it found none more than 0.03 eV lower.", "With r²SCAN, VASP also relaxed the states that are stable or nearly so in a larger supercell, of 168 atoms whose images lie 13.2 Å apart, and corrected them likewise. That changed their energies by +0.18 eV at +3, +0.06 eV at +2, +0.04 eV at +1, +0.02 eV at 0, +0.03 eV at −1 and +0.07 eV at −2. HSE06 wasn't run in that cell, and its energies at those charges are given the same changes. Any other charge takes the change of the nearest one that was repeated.", "As the Fermi level rises through the gap, the defect's charge goes from +2 to +1, then 0, then −2. (+2/+1) lies 0.90 eV above the valence-band top and 4.87 eV below the conduction-band bottom. (+1/0) lies 1.85 eV above the valence-band top and 3.92 eV below the conduction-band bottom. (0/−2) lies 4.12 eV above the valence-band top and 1.64 eV below the conduction-band bottom. It takes more than one electron at once, but there the charge −1 lies 0.09 eV higher, so near that a negative U isn't shown.", "Counting from the valence-band top, the study from r²SCAN's energies, in the same gap, has (+2/+1) at 1.10 eV; (+1/0) at 1.89 eV; (0/−2) at 4.01 eV.", "At a charge of +2, with two unpaired electrons and 58% of the atoms' spin on one Pt, it has 6 N at 2.40 Å and 6 Si at 2.84 Å. At a charge of +1, with one unpaired electron and 66% of the atoms' spin on one Pt, it has 6 N at 2.37 to 2.67 Å and 6 Si at 2.80 to 2.84 Å. At a charge of 0, it has 3 N at 2.37 Å and 3 Si at 2.67 Å. At a charge of −2, it has 3 Si at 2.47 to 2.49 Å and 9 N at 2.64 to 2.97 Å.", "The defect's own relaxation in HSE06 gained 0.08 eV at +4, 0.04 eV at +3, 0.01 eV at +2, 0.01 eV at +1, 0.01 eV at 0, 0.01 eV at −1 and 0.01 eV at −2.", "At a charge of +1 the defect can capture an electron from the conduction-band bottom, which frees 3.92 eV. The atoms then move, by 9.7 amu^½ Å in mass-weighted distance, and give 1.41 eV to phonons, so the emission peaks at 2.51 eV. Of that relaxation, 0.23 eV is the correction for the cell's size, mostly for the ions' polarisation beyond it. The motion and its forces are only those within the cell. Any error in HSE06's gap passes into these energies. So this capture's relaxation probably includes a step from one well to another, which one pair of parabolas doesn't describe, and no phonon energy, Huang–Rhys factor, barrier or width is given. This isn't the light of a transition within Pt's own d or f shells, which wasn't calculated. This hybrid's light, as it's calculated here, wasn't checked against measurement.", "Where Pt has a partly filled d or f shell, its levels are less sure, since its starting structures and spins come from semilocal functionals, and a hybrid too can misplace such a shell.", "HSE06 often makes so wide a gap too narrow, by a few tenths of an eV or, in the widest, by over 2 eV, so levels may lie further from one edge or both than is given, and one just inside the true gap may be missed."], "on DD-RSH-CAM": ["Our DFT code then relaxed the perfect cell and eight of the defect's structures in DD-RSH-CAM, on the same lattice. The perfect cell's atoms moved by up to 0.01 Å, which gained 0.00 eV, and the defect's structures were given the same moves beforehand. The valence-band top and the gap of 6.87 eV are DD-RSH-CAM's by our DFT code for the crystal's own cell, whose atoms were relaxed likewise, but on a k-mesh and with its symmetry kept. That hardly changed the gap. DD-RSH-CAM's share of exact exchange falls from 100% at short range to 25% at long range, which is the inverse of the crystal's electronic permittivity, and is half way between at 0.3 Å.", "At each structure's end our DFT code searched for a lower electronic state, with the net spin free. The atoms were held in that search, so it can miss a state that is lower only once they have moved. For the states that count it found none more than 0.03 eV lower.", "With r²SCAN, VASP also relaxed the states that are stable or nearly so in a larger supercell, of 168 atoms whose images lie 13.2 Å apart, and corrected them likewise. That changed their energies by +0.18 eV at +3, +0.06 eV at +2, +0.04 eV at +1, +0.02 eV at 0, +0.03 eV at −1 and +0.07 eV at −2. DD-RSH-CAM wasn't run in that cell, and its energies at those charges are given the same changes. Any other charge takes the change of the nearest one that was repeated.", "As the Fermi level rises through the gap, the defect's charge goes from +2 to +1, then 0, then −2. (+2/+1) lies 1.50 eV above the valence-band top and 5.37 eV below the conduction-band bottom. (+1/0) lies 2.62 eV above the valence-band top and 4.25 eV below the conduction-band bottom. (0/−2) lies 5.01 eV above the valence-band top and 1.86 eV below the conduction-band bottom. It takes more than one electron at once, but there the charge −1 lies 0.08 eV higher, so near that a negative U isn't shown.", "Counting from the valence-band top, the study from r²SCAN's energies, in HSE06's gap of 5.8 eV, has (+2/+1) at 1.10 eV; (+1/0) at 1.89 eV; (0/−2) at 4.01 eV. That puts (+2/+1) 4.67 eV, (+1/0) 3.88 eV and (0/−2) 1.75 eV below HSE06's conduction-band bottom.", "At a charge of +2, with two unpaired electrons and 62% of the atoms' spin on one Pt, it has 6 N at 2.40 Å and 6 Si at 2.84 Å. At a charge of +1, with one unpaired electron and 69% of the atoms' spin on one Pt, it has 6 N at 2.37 to 2.65 Å and 6 Si at 2.80 to 2.85 Å. At a charge of 0, it has 3 N at 2.37 Å and 3 Si at 2.68 Å. At a charge of −2, it has 3 Si at 2.47 to 2.49 Å and 9 N at 2.63 to 2.97 Å.", "The defect's own relaxation in DD-RSH-CAM gained 0.10 eV at +4, 0.05 eV at +3, 0.02 eV at +2, 0.02 eV at +1, 0.02 eV at 0, 0.01 eV at −1 and 0.01 eV at −2.", "At a charge of +1 the defect can capture an electron from the conduction-band bottom, which frees 4.25 eV. The atoms then move, by 9.7 amu^½ Å in mass-weighted distance, and give 1.39 eV to phonons, so the emission peaks at 2.87 eV. Of that relaxation, 0.24 eV is the correction for the cell's size, mostly for the ions' polarisation beyond it. The motion and its forces are only those within the cell. Any error in DD-RSH-CAM's gap passes into these energies. So this capture's relaxation probably includes a step from one well to another, which one pair of parabolas doesn't describe, and no phonon energy, Huang–Rhys factor, barrier or width is given. This isn't the light of a transition within Pt's own d or f shells, which wasn't calculated. This hybrid's light, as it's calculated here, wasn't checked against measurement.", "Where Pt has a partly filled d or f shell, its levels are less sure, since its starting structures and spins come from semilocal functionals, and a hybrid too can misplace such a shell."]}, "run_times": ["HSE06 single point, with a search for lower states, in our DFT code (84 atoms): 217 s on 8 vCPUs (AMD EPYC).", "HSE06 relaxation, with a search for lower states, in our DFT code, 2 runs (84 to 85 atoms): 79 to 419 s each on 8 vCPUs (AMD EPYC, Intel Xeon).", "HSE06 band edges of the host in our DFT code (14 atoms): 9 s on 16 vCPUs (AMD EPYC).", "HSE06 relaxation of the host's own cell in our DFT code (14 atoms): 15 s on 8 vCPUs (AMD EPYC).", "HSE06 band edges of the host in our DFT code (14 atoms): 36 s on 8 vCPUs (Intel Xeon).", "HSE06 relaxation, with a search for lower states, in our DFT code, 5 runs (85 atoms): 15 to 22 s each on one H200.", "HSE06 relaxation, with a search for lower states, in our DFT code, 3 runs (85 atoms): 18 to 21 s each on one H100.", "DD-RSH-CAM single point, with a search for lower states, in our DFT code (84 atoms): 264 s on 8 vCPUs (AMD EPYC).", "DD-RSH-CAM relaxation, with a search for lower states, in our DFT code, 2 runs (84 to 85 atoms): 142 to 280 s each on 8 vCPUs (AMD EPYC).", "DD-RSH-CAM band edges of the host in our DFT code (14 atoms): 12 s on 16 vCPUs (AMD EPYC).", "DD-RSH-CAM relaxation of the host's own cell in our DFT code (14 atoms): 55 s on 8 vCPUs (Intel Xeon).", "DD-RSH-CAM band edges of the host in our DFT code (14 atoms): 49 s on 8 vCPUs (Intel Xeon).", "DD-RSH-CAM relaxation, with a search for lower states, in our DFT code, 7 runs (85 atoms): 21 to 51 s each on one H200.", "DD-RSH-CAM relaxation, with a search for lower states, in our DFT code (85 atoms): 23 s on one H100.", "HSE06 single point, with a search for lower states, in our DFT code (85 atoms): 14 s on one H100.", "DD-RSH-CAM single point, with a search for lower states, in our DFT code (85 atoms): 21 s on one H200.", "HSE06 single point of a reference in our DFT code (1 atoms): 16 s on 8 vCPUs (AMD EPYC).", "r²SCAN single point, with a search for lower states, in our DFT code, 5 runs (84 to 85 atoms): 32 to 73 s each on 8 vCPUs (AMD EPYC, Intel Xeon).", "r²SCAN single point of a reference in our DFT code (1 atoms): 3 s on 8 vCPUs (AMD EPYC).", "G₀W₀ of the host in our DFT code (14 atoms): 9 s on 16 vCPUs (AMD EPYC).", "G₀W₀ of a doped supercell in our DFT code, 2 runs (85 atoms): 76 to 100 s each on 16 vCPUs (AMD EPYC)."]}